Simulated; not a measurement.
{"formula": "IrWO6", "space_group": "P2_1/c", "property": "plasma frequency and Fermi velocity", "method": {"name": "r²SCAN", "program": "The DFT code and BoltzTraP2 26.3.1", "known_error": "In our tests on 28 metals, its plasma frequencies missed the measured ones by 13% in the median and were mostly too high, most of all in the magnets Fe and FeSn, at 1.7 and 2.6 times the measured."}, "notes": ["BoltzTraP2 interpolated the bands from 1353 irreducible k-points. The sums over the Fermi surface are at 300 K, without spin–orbit coupling. The plasma frequency is Drude's, unscreened. All electrons are taken to have one mean free path λ, which isn't calculated. Correlations that make electrons heavier are left out.", "These are the figures of the magnetic order that is given, and can change much with that order.", "The remaining notes are on the crystal's structure and ground state.", "Without a U, r²SCAN can turn an insulating oxide or halide with moments into a metal.", "The magnetic orders were compared without spin–orbit coupling, which is strong on Ir, and can change which is lowest.", "r²SCAN can give a metal moments that are too large, or that the real one lacks, and can choose the wrong order."], "caution": "Some of these results are doubtful; see the notes after them.", "structure": {"cell": {"a": 5.217, "b": 5.268, "c": 9.097, "beta": 125}, "sites": [["Ir", "2a", 0, 0, 0], ["W", "2d", 0.5, 0, 0.5], ["O", "4e", 0.1821, 0.2118, 0.4724], ["O", "4e", 0.3046, 0.0077, 0.2494], ["O", "4e", 0.2613, 0.7106, 0.4722]], "relaxed_in": "r²SCAN", "starting_structure": "a calculated one from the Alexandria database"}, "values": {"plasma_frequency_eV": 2.37, "rms_fermi_velocity_1e5_m_per_s": 4.33, "resistivity_times_mean_free_path_1e-16_ohm_m2": 40.4, "lowest_plasma_frequency_eV": 0.14, "highest_plasma_frequency_eV": 2.95, "resistivity_times_mean_free_path_along_best_axis_1e-16_ohm_m2": 26.3, "resistivity_times_mean_free_path_along_worst_axis_1e-16_ohm_m2": null}, "ground_state": {"method": "r²SCAN", "program": "dft", "energy_above_hull_meV_per_atom": 113, "magnetic_order": "antiferromagnetic"}, "notes_on_the_results": {"notes": ["The plasma frequency is 2.95 eV along b, 2.85 along a and 0.14 normal to the ab plane, with a root mean square of 2.37. On their own k-mesh, these sums have 0.15 states per eV and atom at the Fermi level.", "The resistivity times λ is 26.3 × 10⁻¹⁶ Ω m² along b, 27.8 along a and 8300 normal to the ab plane, with a harmonic mean of 40.4. A product of over 999 isn't given as a value, since it is only rough, and the k-mesh's noise can make it far too low.", "A plasma frequency under 0.2 eV may be mostly the k-mesh's noise.", "The remaining notes are on the crystal's structure and ground state.", "Spin–orbit coupling takes the ground state's density of states at the Fermi level from 0.15 to 0.20 per eV per atom."]}, "run_times": {"this_property": ["r²SCAN single point with band energies, 6 runs (16 atoms, 420 k-points, spin-polarised): from 37 s (bands at 320 k-points) to 57 s (bands at 676 k-points) on 16 vCPUs (AMD EPYC), summing to 4.6 min.", "BoltzTraP2, band interpolation and Boltzmann transport, 3 runs (16 atoms, 12 bands): from 6 s (176 irreducible k-points) to 11 s (1,353 irreducible k-points) on 4 vCPUs (Intel Xeon), summing to 25 s.", "Together these used 75 vCPU-minutes."]}}